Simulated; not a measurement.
{"material": "amorphous CaO on Si₃Ge", "family": "amorphous insulators on silicon, germanium and other cubic channels", "design": {"channel": "Si3Ge", "host": "Ca", "guest": null, "share": 0.1, "nitrogen": 0}, "what": "one periodic stack of amorphous CaO and Si₃Ge(001), with two interfaces", "formula": "Ca63Ge24O79Si64", "method": "A stack is periodic, with two abrupt interfaces on Si₃Ge(001), and has no native oxide, interlayer, hydrogen or fixed charge. The insulator has just enough extra anions to take the electrons of the faces' cut bonds. The channel is an unstrained, ordered cell of eight atoms, and not a random alloy. The insulator was melted and quenched between the faces by the learned potential PET-MAD, with every mass set to 25 u, under restraints that keep the channel whole, its back bonds free of anions, the anions apart and the film unpolarised. Then r²SCAN relaxed it for up to about eight steps at one k-point, with the channel's inner planes held, and lined up the two sides by the potentials at their atoms. The insulator's edges are medians over 6 cells of the glass alone, which PET-MAD quenched and r²SCAN relaxed. They are from PBE0 with 1/ε∞ of exact exchange, in one snapshot of PET-MAD's zero-point and 300 K vibrations. The channel's edges are HSE06's at r²SCAN's lattice, with the valence edge raised as spin–orbit coupling raises r²SCAN's. The code is our DFT code, but for the channel's lattice and spin–orbit shift and the glass's ε∞, which are VASP's.", "check_against_measurements": {"summary": "This method failed its check, against internal photoemission from one group on 12 channels and photoemission from seven groups on silicon. Between channels, a change in the insulator's conduction edge over the channel's valence edge was 0.68 eV off (root mean square), where 0.5 was allowed and predicting no change gives 0.70. A change of insulator was 0.69 eV off for electrons, against 0.64, and 0.87 for holes, against 0.92. Without silica, both were about twice as far off as predicting no change. Against internal photoemission, the conduction edges of insulators other than silica lay 0.5 eV too low on silicon, on average, and 0.5 eV too high on germanium. Barriers for holes were 0.7 eV too high on average, and Al₂O₃'s and HfO₂'s on silicon 0.9 to 2.3 eV too high. Nine of the alloy channels weren't compared, SiGe among them. The channel's gap, which the barrier for electrons subtracts, is unchecked, as are the density, the permittivity and the bonds.", "properties": {}}, "caveats": ["The potential feels no long-range field, and it sets where the ions near the interface end up, and so the interface's dipole. Melting eight pairs again in r²SCAN moved their mean barriers by up to 0.7 eV, and the standard errors leave that out.", "A stack has a gap if r²SCAN gives it over 0.3 eV at its one k-point. The others are averaged in, and the mean is unsound if they are the majority.", "By our own rule, a cell is partly crystallised if its cations' strongest Bragg peak is over half a perfect crystal's. Glassy ones have 0.15 to 0.4 of it, and some lie between.", "The hybrid's gaps of these glasses can miss those of real films by about 2 eV either way. Silica's is 9.9 eV against a measured 8.9 (Afanas'ev and Stesmans, 2000)."], "this_stack": {"electron_barrier_ev": 1.299, "hole_barrier_ev": 2.554, "r2scan_gap_at_one_k_point_ev": 1.156}, "mean_of_all_stacks": {"electron_barrier_ev": 1.379, "hole_barrier_ev": 2.473, "percent_with_a_gap": 90.0}, "partly_crystallised": false, "strongest_bragg_peak_of_the_cations": 0.372, "mean_atom_of_the_channel_faces": {"bonds_to_insulator_anions": 2.0, "bonds_to_insulator_cations": 0.0, "bonds_along_the_face": 0.0, "share_with_under_four_bonds": 0.0}, "largest_force_left_ev_angstrom": 0.127, "quench_ps": 13.8, "structure_from_learned_potential": {"lattice_angstrom": [[10.99, 0.0, 0.0], [0.0, 10.99, 0.0], [0.0, 0.0, 36.022]], "sites_fractional": [["Si", 0.9826, 0.981, 0.3827], ["Si", 0.289, 0.2765, 0.3804], ["Si", 0.0306, 0.5229, 0.38], ["Si", 0.2373, 0.7254, 0.3829], ["Si", 0.5287, 0.0221, 0.3832], ["Si", 0.7496, 0.2165, 0.3793], ["Si", 0.4922, 0.4849, 0.3865], ["Si", 0.7931, 0.7583, 0.385], ["Ge", 0.1347, 0.3739, 0.3438], ["Si", 0.3922, 0.1311, 0.3434], ["Ge", 0.1288, 0.8707, 0.3455], ["Si", 0.384, 0.6232, 0.3461], ["Ge", 0.6319, 0.373, 0.3471], ["Si", 0.8855, 0.1171, 0.3407], ["Ge", 0.6291, 0.8618, 0.349], ["Si", 0.8913, 0.6302, 0.3423], ["Si", 0.0043, 0.2518, 0.3052], ["Ge", 0.2552, 0.0048, 0.3067], ["Si", 0.0053, 0.7549, 0.3037], ["Ge", 0.2562, 0.5048, 0.305], ["Si", 0.5077, 0.2554, 0.3047], ["Ge", 0.7477, 0.9938, 0.3056], ["Si", 0.5015, 0.7493, 0.307], ["Ge", 0.7547, 0.5031, 0.3066], ["Si", 0.1236, 0.1264, 0.267], ["Si", 0.3764, 0.3736, 0.267], ["Si", 0.1236, 0.6264, 0.267], ["Si", 0.3764, 0.8736, 0.267], ["Si", 0.6236, 0.1264, 0.267], ["Si", 0.8764, 0.3736, 0.267], ["Si", 0.6236, 0.6264, 0.267], ["Si", 0.8764, 0.8736, 0.267], ["Si", 0.9986, 0.0014, 0.2297], ["Si", 0.2514, 0.2486, 0.2297], ["Si", 0.9986, 0.5014, 0.2297], ["Si", 0.2514, 0.7486, 0.2297], ["Si", 0.4986, 0.0014, 0.2297], ["Si", 0.7514, 0.2486, 0.2297], ["Si", 0.4986, 0.5014, 0.2297], ["Si", 0.7514, 0.7486, 0.2297], ["Ge", 0.1236, 0.3736, 0.1915], ["Si", 0.3764, 0.1264, 0.1915], ["Ge", 0.1236, 0.8736, 0.1915], ["Si", 0.3764, 0.6264, 0.1915], ["Ge", 0.6236, 0.3736, 0.1915], ["Si", 0.8764, 0.1264, 0.1915], ["Ge", 0.6236, 0.8736, 0.1915], ["Si", 0.8764, 0.6264, 0.1915], ["Si", 0.9986, 0.2486, 0.1525], ["Ge", 0.2514, 0.0014, 0.1525], ["Si", 0.9986, 0.7486, 0.1525], ["Ge", 0.2514, 0.5014, 0.1525], ["Si", 0.4986, 0.2486, 0.1525], ["Ge", 0.7514, 0.0014, 0.1525], ["Si", 0.4986, 0.7486, 0.1525], ["Ge", 0.7514, 0.5014, 0.1525], ["Si", 0.1236, 0.1264, 0.1144], ["Si", 0.3764, 0.3736, 0.1144], ["Si", 0.1236, 0.6264, 0.1144], ["Si", 0.3764, 0.8736, 0.1144], ["Si", 0.6236, 0.1264, 0.1144], ["Si", 0.8764, 0.3736, 0.1144], ["Si", 0.6236, 0.6264, 0.1144], ["Si", 0.8764, 0.8736, 0.1144], ["Si", 0.0021, 0.0013, 0.0749], ["Si", 0.2537, 0.2435, 0.0786], ["Si", 0.9978, 0.5029, 0.0778], ["Si", 0.2507, 0.7514, 0.0747], ["Si", 0.5022, 0.9968, 0.077], ["Si", 0.7514, 0.2486, 0.0771], ["Si", 0.4997, 0.5061, 0.0748], ["Si", 0.75, 0.7463, 0.0762], ["Ge", 0.1194, 0.3652, 0.044], ["Si", 0.3801, 0.1234, 0.0402], ["Ge", 0.13, 0.8783, 0.033], ["Si", 0.3779, 0.6354, 0.0347], ["Ge", 0.6325, 0.3762, 0.0379], ["Si", 0.8741, 0.1279, 0.038], ["Ge", 0.6177, 0.8652, 0.0374], ["Si", 0.877, 0.6241, 0.0379], ["Si", 0.9935, 0.2584, 0.0019], ["Ge", 0.2848, 0.9993, 0.9918], ["Si", 0.9726, 0.7708, 0.0007], ["Ge", 0.2587, 0.4751, 0.0052], ["Si", 0.4858, 0.2653, 0.0047], ["Ge", 0.7538, 0.9898, 0.9994], ["Si", 0.4875, 0.7678, 0.9923], ["Ge", 0.7793, 0.4761, 0.9952], ["Ca", 0.4982, 0.6029, 0.903], ["O", 0.8775, 0.7355, 0.8729], ["O", 0.1979, 0.4698, 0.9595], ["O", 0.4675, 0.9938, 0.4225], ["Ca", 0.3282, 0.499, 0.6056], ["Ca", 0.0405, 0.2648, 0.437], ["O", 0.063, 0.5243, 0.8888], ["O", 0.452, 0.5428, 0.7487], ["Ca", 0.759, 0.4836, 0.5354], ["O", 0.2666, 0.8144, 0.7844], ["Ca", 0.5967, 0.7411, 0.5531], ["O", 0.1464, 0.4835, 0.8077], ["Ca", 0.2832, 0.612, 0.7783], ["O", 0.6948, 0.6761, 0.6442], ["O", 0.5881, 0.524, 0.5671], ["O", 0.5538, 0.8338, 0.7016], ["Ca", 0.8087, 0.134, 0.9012], ["O", 0.9474, 0.9971, 0.8979], ["O", 0.029, 0.0412, 0.4214], ["O", 0.0875, 0.1527, 0.663], ["Ca", 0.7743, 0.0326, 0.4442], ["Ca", 0.9311, 0.1456, 0.773], ["Ca", 0.0932, 0.8189, 0.7495], ["Ca", 0.6142, 0.3441, 0.9215], ["Ca", 0.9343, 0.6206, 0.4677], ["Ca", 0.8397, 0.5349, 0.8943], ["Ca", 0.6465, 0.4892, 0.6254], ["O", 0.1802, 0.2666, 0.8875], ["O", 0.9549, 0.8009, 0.6577], ["O", 0.8775, 0.4834, 0.8212], ["O", 0.1326, 0.6236, 0.3946], ["O", 0.9428, 0.7317, 0.788], ["O", 0.4762, 0.5238, 0.6601], ["O", 0.9636, 0.3307, 0.7375], ["O", 0.9372, 0.9696, 0.7415], ["Ca", 0.3051, 0.4982, 0.6982], ["O", 0.2939, 0.0654, 0.9463], ["O", 0.8155, 0.1335, 0.8258], ["Ca", 0.2522, 0.0263, 0.8049], ["O", 0.0378, 0.7839, 0.4905], ["Ca", 0.2624, 0.0089, 0.422], ["O", 0.4307, 0.7757, 0.513], ["O", 0.6541, 0.5315, 0.8626], ["O", 0.5857, 0.2788, 0.618], ["O", 0.1388, 0.613, 0.7203], ["Ca", 0.7087, 0.0687, 0.5387], ["Ca", 0.7605, 0.678, 0.8271], ["O", 0.4066, 0.8887, 0.9802], ["O", 0.8679, 0.0623, 0.4981], ["Ca", 0.5171, 0.0355, 0.9322], ["Ca", 0.248, 0.7735, 0.4813], ["Ca", 0.7783, 0.2284, 0.6227], ["O", 0.2216, 0.3995, 0.6469], ["O", 0.7707, 0.2695, 0.5583], ["O", 0.292, 0.7035, 0.6187], ["O", 0.7175, 0.0074, 0.9513], ["O", 0.8149, 0.2469, 0.4188], ["Ca", 0.0632, 0.0045, 0.4867], ["O", 0.5248, 0.214, 0.9643], ["Ca", 0.5879, 0.6253, 0.7095], ["Ca", 0.7966, 0.8297, 0.7536], ["O", 0.5607, 0.531, 0.4233], ["Ca", 0.5332, 0.3174, 0.5597], ["O", 0.7557, 0.8868, 0.5643], ["O", 0.3861, 0.3815, 0.3942], ["O", 0.7812, 0.5791, 0.7271], ["Ca", 0.3265, 0.8084, 0.8482], ["O", 0.9027, 0.3649, 0.9837], ["Ca", 0.9546, 0.5363, 0.7642], ["Ca", 0.2683, 0.4896, 0.8673], ["Ca", 0.4744, 0.9698, 0.4895], ["O", 0.6679, 0.9071, 0.4786], ["O", 0.38, 0.366, 0.9943], ["Ca", 0.7732, 0.3664, 0.7131], ["O", 0.404, 0.1136, 0.6564], ["O", 0.8621, 0.3263, 0.8917], ["O", 0.5464, 0.7088, 0.9566], ["Ca", 0.6099, 0.7154, 0.4624], ["Ca", 0.9228, 0.2548, 0.5166], ["O", 0.6102, 0.2443, 0.7091], ["Ca", 0.1589, 0.3315, 0.7644], ["Ca", 0.1585, 0.6462, 0.9314], ["O", 0.7497, 0.6598, 0.5048], ["O", 0.1396, 0.9114, 0.8487], ["O", 0.4108, 0.02, 0.8479], ["O", 0.3881, 0.6052, 0.8309], ["Ca", 0.4649, 0.3035, 0.6667], ["O", 0.3329, 0.3146, 0.5719], ["O", 0.9705, 0.4706, 0.4176], ["Ca", 0.1432, 0.0515, 0.897], ["Ca", 0.2853, 0.1665, 0.5277], ["Ca", 0.32, 0.8428, 0.5725], ["O", 0.2739, 0.0408, 0.5773], ["O", 0.7033, 0.8652, 0.8062], ["Ca", 0.841, 0.8422, 0.5121], ["Ca", 0.6198, 0.0406, 0.8256], ["Ca", 0.7632, 0.4454, 0.4322], ["O", 0.8713, 0.8854, 0.3965], ["O", 0.7786, 0.6814, 0.4231], ["Ca", 0.9347, 0.9252, 0.8399], ["O", 0.9993, 0.7212, 0.9597], ["Ca", 0.2588, 0.0991, 0.7005], ["Ca", 0.155, 0.7509, 0.6643], ["Ca", 0.4682, 0.251, 0.7539], ["O", 0.0739, 0.2065, 0.9684], ["O", 0.1093, 0.1814, 0.8002], ["O", 0.2814, 0.7922, 0.4199], ["Ca", 0.485, 0.7482, 0.6443], ["O", 0.5434, 0.2943, 0.8112], ["Ca", 0.8678, 0.6209, 0.6708], ["O", 0.6485, 0.1112, 0.3926], ["O", 0.1021, 0.2055, 0.4941], ["Ca", 0.7404, 0.3288, 0.8379], ["O", 0.3882, 0.0655, 0.7532], ["O", 0.7295, 0.4998, 0.9496], ["O", 0.2264, 0.2135, 0.4154], ["O", 0.5054, 0.8678, 0.5965], ["O", 0.8429, 0.4062, 0.6553], ["O", 0.2127, 0.8957, 0.7029], ["Ca", 0.9621, 0.9991, 0.6794], ["Ca", 0.0326, 0.3374, 0.8435], ["O", 0.2986, 0.3076, 0.7209], ["Ca", 0.5319, 0.5011, 0.8086], ["O", 0.4293, 0.3937, 0.8998], ["Ca", 0.2999, 0.2838, 0.9396], ["Ca", 0.0495, 0.3418, 0.6764], ["O", 0.8728, 0.877, 0.9914], ["Ca", 0.3888, 0.8733, 0.7378], ["Ca", 0.7744, 0.8586, 0.6246], ["Ca", 0.2281, 0.2004, 0.6173], ["Ca", 0.5916, 0.0474, 0.6865], ["Ca", 0.863, 0.8448, 0.9262], ["Ca", 0.0346, 0.3623, 0.9277], ["O", 0.5096, 0.122, 0.5328], ["Ca", 0.468, 0.069, 0.5979], ["O", 0.3116, 0.6816, 0.8972], ["O", 0.8668, 0.426, 0.486], ["O", 0.6072, 0.1652, 0.8873], ["O", 0.2662, 0.9778, 0.4827], ["Ca", 0.0385, 0.6491, 0.8394], ["O", 0.7686, 0.0441, 0.6529], ["Ca", 0.4309, 0.2245, 0.859]]}, "structure_after_r2scan": {"lattice_angstrom": [[10.99, 0.0, 0.0], [0.0, 10.99, 0.0], [0.0, 0.0, 36.022]], "sites_fractional": [["Si", 0.9742, 0.981, 0.3821], ["Si", 0.2813, 0.2775, 0.3809], ["Si", 0.0245, 0.5247, 0.3806], ["Si", 0.2312, 0.726, 0.3826], ["Si", 0.5176, 0.0243, 0.3826], ["Si", 0.7417, 0.215, 0.3787], ["Si", 0.4852, 0.4828, 0.3855], ["Si", 0.7846, 0.7606, 0.3837], ["Ge", 0.1277, 0.3744, 0.3444], ["Si", 0.3845, 0.1335, 0.343], ["Ge", 0.1228, 0.8708, 0.3454], ["Si", 0.3793, 0.6238, 0.3463], ["Ge", 0.6274, 0.3728, 0.3466], ["Si", 0.8799, 0.1181, 0.3406], ["Ge", 0.6206, 0.8633, 0.3491], ["Si", 0.8872, 0.6319, 0.3423], ["Si", 0.002, 0.2504, 0.305], ["Ge", 0.2522, 0.0035, 0.3064], ["Si", 0.0032, 0.7534, 0.3034], ["Ge", 0.2534, 0.5032, 0.3052], ["Si", 0.505, 0.2535, 0.3044], ["Ge", 0.745, 0.9921, 0.3055], ["Si", 0.4984, 0.7473, 0.3065], ["Ge", 0.7533, 0.5026, 0.3063], ["Si", 0.1236, 0.1264, 0.267], ["Si", 0.3764, 0.3736, 0.267], ["Si", 0.1236, 0.6264, 0.267], ["Si", 0.3764, 0.8736, 0.267], ["Si", 0.6236, 0.1264, 0.267], ["Si", 0.8764, 0.3736, 0.267], ["Si", 0.6236, 0.6264, 0.267], ["Si", 0.8764, 0.8736, 0.267], ["Si", 0.9986, 0.0014, 0.2297], ["Si", 0.2514, 0.2486, 0.2297], ["Si", 0.9986, 0.5014, 0.2297], ["Si", 0.2514, 0.7486, 0.2297], ["Si", 0.4986, 0.0014, 0.2297], ["Si", 0.7514, 0.2486, 0.2297], ["Si", 0.4986, 0.5014, 0.2297], ["Si", 0.7514, 0.7486, 0.2297], ["Ge", 0.1236, 0.3736, 0.1915], ["Si", 0.3764, 0.1264, 0.1915], ["Ge", 0.1236, 0.8736, 0.1915], ["Si", 0.3764, 0.6264, 0.1915], ["Ge", 0.6236, 0.3736, 0.1915], ["Si", 0.8764, 0.1264, 0.1915], ["Ge", 0.6236, 0.8736, 0.1915], ["Si", 0.8764, 0.6264, 0.1915], ["Si", 0.9986, 0.2486, 0.1525], ["Ge", 0.2514, 0.0014, 0.1525], ["Si", 0.9986, 0.7486, 0.1525], ["Ge", 0.2514, 0.5014, 0.1525], ["Si", 0.4986, 0.2486, 0.1525], ["Ge", 0.7514, 0.0014, 0.1525], ["Si", 0.4986, 0.7486, 0.1525], ["Ge", 0.7514, 0.5014, 0.1525], ["Si", 0.1236, 0.1264, 0.1144], ["Si", 0.3764, 0.3736, 0.1144], ["Si", 0.1236, 0.6264, 0.1144], ["Si", 0.3764, 0.8736, 0.1144], ["Si", 0.6236, 0.1264, 0.1144], ["Si", 0.8764, 0.3736, 0.1144], ["Si", 0.6236, 0.6264, 0.1144], ["Si", 0.8764, 0.8736, 0.1144], ["Si", 0.0002, 0.0019, 0.0751], ["Si", 0.2492, 0.2473, 0.0791], ["Si", 0.9951, 0.5047, 0.0778], ["Si", 0.2503, 0.7511, 0.0749], ["Si", 0.4997, 0.9984, 0.0778], ["Si", 0.7503, 0.2493, 0.0773], ["Si", 0.4986, 0.5055, 0.0752], ["Si", 0.7485, 0.7476, 0.0763], ["Ge", 0.1165, 0.3688, 0.0437], ["Si", 0.3732, 0.1237, 0.0422], ["Ge", 0.1254, 0.8762, 0.034], ["Si", 0.376, 0.6328, 0.0349], ["Ge", 0.6265, 0.3734, 0.0385], ["Si", 0.8713, 0.1282, 0.0381], ["Ge", 0.6156, 0.8685, 0.0385], ["Si", 0.872, 0.6236, 0.0373], ["Si", 0.9881, 0.2621, 0.0029], ["Ge", 0.2779, 0.9963, 0.9952], ["Si", 0.9673, 0.7731, 0.0014], ["Ge", 0.2539, 0.4765, 0.004], ["Si", 0.4768, 0.2629, 0.0065], ["Ge", 0.7487, 0.9921, 0.9997], ["Si", 0.4849, 0.7694, 0.9949], ["Ge", 0.7687, 0.4751, 0.9957], ["Ca", 0.4905, 0.5873, 0.9117], ["O", 0.8561, 0.7291, 0.8738], ["O", 0.1877, 0.4698, 0.959], ["O", 0.4558, 0.998, 0.422], ["Ca", 0.285, 0.4914, 0.606], ["Ca", 0.0291, 0.2645, 0.4357], ["O", 0.0434, 0.5135, 0.8887], ["O", 0.4003, 0.5785, 0.746], ["Ca", 0.7283, 0.483, 0.5343], ["O", 0.212, 0.8066, 0.7844], ["Ca", 0.5607, 0.7384, 0.5524], ["O", 0.0921, 0.4622, 0.8009], ["Ca", 0.2251, 0.6031, 0.7762], ["O", 0.6521, 0.6686, 0.6465], ["O", 0.5585, 0.522, 0.5658], ["O", 0.5126, 0.8341, 0.6995], ["Ca", 0.7816, 0.1222, 0.8904], ["O", 0.9279, 0.9924, 0.8963], ["O", 0.0222, 0.0408, 0.4207], ["O", 0.048, 0.1441, 0.6638], ["Ca", 0.7517, 0.0265, 0.444], ["Ca", 0.883, 0.131, 0.7731], ["Ca", 0.0485, 0.8095, 0.7454], ["Ca", 0.6016, 0.3216, 0.924], ["Ca", 0.9121, 0.6203, 0.4686], ["Ca", 0.8114, 0.5274, 0.8924], ["Ca", 0.6043, 0.4861, 0.6251], ["O", 0.1606, 0.2602, 0.8881], ["O", 0.9083, 0.7981, 0.6581], ["O", 0.8437, 0.4814, 0.8238], ["O", 0.1291, 0.6223, 0.395], ["O", 0.9088, 0.7258, 0.789], ["O", 0.4295, 0.5179, 0.6589], ["O", 0.9165, 0.316, 0.7376], ["O", 0.8919, 0.959, 0.7399], ["Ca", 0.2593, 0.4959, 0.6976], ["O", 0.2776, 0.0576, 0.9492], ["O", 0.7639, 0.1334, 0.8245], ["Ca", 0.2194, 0.01, 0.8056], ["O", 0.0136, 0.7843, 0.4911], ["Ca", 0.2486, 0.0103, 0.4208], ["O", 0.3953, 0.7778, 0.5147], ["O", 0.6186, 0.536, 0.8622], ["O", 0.5468, 0.2772, 0.618], ["O", 0.0794, 0.6039, 0.7166], ["Ca", 0.6785, 0.0658, 0.5383], ["Ca", 0.7317, 0.6751, 0.828], ["O", 0.3994, 0.8877, 0.9831], ["O", 0.8418, 0.0571, 0.4981], ["Ca", 0.5049, 0.0244, 0.9359], ["Ca", 0.2232, 0.7742, 0.48], ["Ca", 0.7381, 0.2259, 0.6217], ["O", 0.1775, 0.3917, 0.6467], ["O", 0.7385, 0.2662, 0.5572], ["O", 0.2471, 0.697, 0.6164], ["O", 0.7076, 0.0019, 0.952], ["O", 0.8054, 0.2457, 0.4186], ["Ca", 0.0392, 0.0035, 0.4856], ["O", 0.5191, 0.2008, 0.968], ["Ca", 0.5495, 0.6272, 0.7069], ["Ca", 0.7554, 0.8146, 0.753], ["O", 0.5523, 0.5295, 0.4226], ["Ca", 0.4989, 0.3156, 0.5594], ["O", 0.7186, 0.8832, 0.5645], ["O", 0.3786, 0.3818, 0.3949], ["O", 0.738, 0.5733, 0.7285], ["Ca", 0.3032, 0.7895, 0.8495], ["O", 0.8952, 0.3667, 0.9848], ["Ca", 0.9149, 0.5239, 0.7634], ["Ca", 0.2541, 0.4737, 0.8738], ["Ca", 0.4488, 0.966, 0.4892], ["O", 0.643, 0.9033, 0.4784], ["O", 0.3742, 0.3646, 0.9938], ["Ca", 0.7285, 0.3584, 0.7132], ["O", 0.3609, 0.1092, 0.655], ["O", 0.8305, 0.318, 0.891], ["O", 0.5468, 0.7177, 0.9585], ["Ca", 0.5956, 0.7119, 0.4595], ["Ca", 0.8916, 0.2518, 0.5147], ["O", 0.5653, 0.237, 0.7107], ["Ca", 0.1133, 0.3055, 0.7622], ["Ca", 0.1419, 0.6441, 0.9293], ["O", 0.7266, 0.6591, 0.5042], ["O", 0.1299, 0.895, 0.8565], ["O", 0.3832, 0.0125, 0.8447], ["O", 0.3228, 0.5878, 0.8284], ["Ca", 0.4227, 0.2982, 0.6672], ["O", 0.2987, 0.309, 0.5723], ["O", 0.9611, 0.4729, 0.418], ["Ca", 0.1241, 0.0436, 0.9002], ["Ca", 0.254, 0.1635, 0.527], ["Ca", 0.2827, 0.8384, 0.571], ["O", 0.2369, 0.0371, 0.5759], ["O", 0.6479, 0.8421, 0.8034], ["Ca", 0.8149, 0.8407, 0.5139], ["Ca", 0.5812, 0.0183, 0.8249], ["Ca", 0.7516, 0.4433, 0.4298], ["O", 0.8615, 0.8876, 0.3962], ["O", 0.7666, 0.685, 0.4221], ["Ca", 0.9376, 0.8982, 0.8416], ["O", 0.9948, 0.7283, 0.9598], ["Ca", 0.2206, 0.0808, 0.6994], ["Ca", 0.108, 0.7455, 0.6611], ["Ca", 0.4259, 0.2347, 0.7558], ["O", 0.0668, 0.2103, 0.9687], ["O", 0.0631, 0.1589, 0.8015], ["O", 0.2742, 0.7933, 0.4199], ["Ca", 0.4353, 0.7439, 0.6441], ["O", 0.498, 0.3087, 0.8112], ["Ca", 0.829, 0.6143, 0.6722], ["O", 0.6386, 0.1119, 0.392], ["O", 0.0737, 0.2058, 0.4938], ["Ca", 0.6975, 0.3347, 0.8357], ["O", 0.3437, 0.05, 0.7524], ["O", 0.7134, 0.4903, 0.95], ["O", 0.2188, 0.2159, 0.4163], ["O", 0.4683, 0.8619, 0.5969], ["O", 0.8011, 0.4002, 0.6558], ["O", 0.1826, 0.877, 0.701], ["Ca", 0.9113, 0.9966, 0.678], ["Ca", 0.0043, 0.3243, 0.8425], ["O", 0.2658, 0.3053, 0.7219], ["Ca", 0.4841, 0.5154, 0.8057], ["O", 0.4147, 0.3778, 0.9044], ["Ca", 0.2757, 0.2738, 0.9428], ["Ca", 0.0047, 0.335, 0.6756], ["O", 0.867, 0.8788, 0.9927], ["Ca", 0.3509, 0.8509, 0.739], ["Ca", 0.7226, 0.8528, 0.6253], ["Ca", 0.1899, 0.192, 0.6174], ["Ca", 0.5464, 0.0405, 0.6861], ["Ca", 0.8471, 0.8423, 0.9274], ["Ca", 0.0082, 0.3544, 0.9267], ["O", 0.4789, 0.1182, 0.5331], ["Ca", 0.4312, 0.0651, 0.597], ["O", 0.3106, 0.6661, 0.9004], ["O", 0.8393, 0.4258, 0.4855], ["O", 0.5767, 0.1479, 0.8889], ["O", 0.2421, 0.9794, 0.4813], ["Ca", 0.0082, 0.6208, 0.837], ["O", 0.7227, 0.0422, 0.6517], ["Ca", 0.4052, 0.2156, 0.8605]]}, "definitions": "The barrier for holes is the channel's valence edge less the insulator's, and that for electrons is the insulator's conduction edge less the channel's. By our own rule, the glass's valence edge passes over one filled level for every 20 anions, which in oxides usually puts it 0.2 to 0.7 eV under the highest, and with nitrogen can put it further. Its conduction edge passes over up to as many empty levels that are spread over fewer than ten atoms.", "run_times": ["r²SCAN and HSE06 on the channel's crystal in our DFT code (8 atoms): 120 s on 16 vCPUs (Intel Xeon).", "melt, quench and vibrations of the glass with PET-MAD, 6 runs (112 atoms): 1,870 to 2,284 s each on 4 vCPUs (AMD EPYC).", "r²SCAN relaxation of the glass in our DFT code, 6 runs (112 atoms): 133 to 741 s each on 16 vCPUs (AMD EPYC).", "levels of the glass in our DFT code, once with HSE06 and twice with dielectric-dependent PBE0, 6 runs (112 atoms): 326 to 710 s each on 16 vCPUs (AMD EPYC, Intel Xeon).", "melt and quench of the insulator on the channel with PET-MAD, 10 runs (230 atoms): 826 to 1,241 s each on 16 vCPUs (AMD EPYC, Intel Xeon).", "r²SCAN relaxation of the stack in our DFT code, 10 runs (230 atoms): 203 to 537 s each on 16 vCPUs (Intel Xeon)."]}